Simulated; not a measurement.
{"formula": "Sb2TeSe2", "space_group": "R3m", "property": "point defect", "of": {"defect": "N on Te's site"}, "method": {"name": "HSE06 supercell at one k-point, with the atoms held where r²SCAN+rVV10 left them after a search in PBEsol, and corrected for its size", "program": "VASP 6.6.1, with our DFT code for the band gap and the permittivities, and pydefect 0.10.1 for the correction", "known_error": "Only two deep acceptors' levels were checked, which were 0.06 and 0.13 eV deeper than measured."}, "notes": ["Charges from +1 to −1 were calculated, in a supercell of 50 atoms whose images lie 10.9 Å apart. There, at one mean-value k-point, away from Γ, VASP relaxed seven defect structures with PBEsol, and then, with r²SCAN+rVV10, the best at each charge that the defect held. A relaxation stops, often at its first step in the second functional, once it is predicted to gain under 4 meV more in the first or 8 meV in the second, and that gain is counted. One that runs out of steps may have up to 50 meV left. The size correction (after Kumagai and Oba) uses a static permittivity of 21 to 189 by axis.", "Only the nearest neighbours are listed, so longer bonds may be left out.", "A shallow level's depth isn't the hybrid's own, since the model takes its mass and permittivity from the study in r²SCAN.", "The remaining notes are on the crystal's structure and ground state.", "The ground state's two gaps alone don't show whether spin–orbit coupling has inverted the bands.", "Without spin–orbit coupling, a narrow gap in r²SCAN+rVV10 of a compound of Sb, Te, Hg or Tl can be too wide as well as too narrow.", "With spin–orbit coupling a gap in r²SCAN+rVV10 is usually too narrow, unless the bands are inverted, so it needn't be nearer the real one than the gap without."], "caution": "Some of these results are doubtful; see the notes after them.", "structure": {"cell": {"a": 4.116, "c": 29.679}, "sites": [["Sb", "3a", 0, 0, 0], ["Sb", "3a", 0, 0, 0.2097], ["Te", "3a", 0, 0, 0.3928], ["Se", "3a", 0, 0, 0.6041], ["Se", "3a", 0, 0, 0.8258]], "relaxed_in": "r²SCAN+rVV10", "starting_structure": "a calculated one from the Materials Project"}, "values": {"host_band_gap_eV": 0.64, "stable_charges": [0, -1], "transition_levels": [{"charges": "0/-1", "above_valence_band_eV": 0.0, "below_conduction_band_eV": 0.64, "kind": "shallow acceptor"}]}, "ground_state": {"method": "r²SCAN+rVV10", "program": "our DFT code", "energy_above_hull_meV_per_atom": 9, "magnetic_order": "none"}, "notes_on_the_results": {"notes": ["VASP then ran HSE06 on two of the defect's structures and on the perfect cell, with the atoms held. Those are the states that were stable in r²SCAN or might become so, and the hybrid hasn't tested any other charge. The valence-band top is the perfect cell's highest level, moved by r²SCAN's step from its k-point to the true top, and the gap of 0.6 eV is HSE06's by our DFT code. These values leave out spin–orbit coupling, which narrows the ground state's gap by 0.33 eV.", "As the Fermi level rises through the gap, the defect's charge goes from 0 to −1. (0/−1) is shallow: no deeper state of its hole was found, and a hydrogen-like model with a calculated band mass of 0.82 free-electron masses binds it by under 0.01 eV. No positive state was found to be stable in the gap.", "Counting from the valence-band top, the study from r²SCAN+rVV10's energies, in the same gap, has (0/−1) shallow, under 0.01 eV from the valence-band top by a hydrogen-like model.", "At a charge of −1, it has 3 Sb at 2.13 Å, where Te had 3 Sb at 2.96 Å, and lies 1.1 Å off the site.", "In HSE06 some of the charge is in a band at a charge of 0, so that state is left out.", "These further numbers aren't settled. A state at a charge of 0 isn't counted, since some of the charge is in a band. If it is counted, then by HSE06's own states, at 0 and −1, (0/−1) lies 0.05 eV inside the valence band. The energy of so spread a hole depends on the cell. At its one k-point, the perfect crystal's highest filled level lies 0.11 eV below the valence-band top, and the hole gains up to 0.09 eV by exchange with itself.", "The remaining notes are on the crystal's structure and ground state.", "Learned potentials relaxed some other structures of this formula and put them higher, and DFT didn't calculate them, so one may still be lower."]}, "run_times": {"this_property": ["Our DFT code, r²SCAN single point, 2 runs (5 atoms): 7 s (100 k-points) and 10 s (338 k-points) on 4 vCPUs (AMD EPYC).", "Our DFT code, r²SCAN single point with band energies, 4 runs (5 atoms): from 7 s (144 k-points, bands at 4 k-points) to 17 s (200 k-points, bands at 104 k-points) on 4 vCPUs (AMD EPYC), summing to 45 s.", "Our DFT code, HSE06 single point with band energies (5 atoms, 121 k-points, bands at 8 k-points): 1.9 min on 16 vCPUs (AMD EPYC).", "Our DFT code, r²SCAN DFPT Γ-point phonons, permittivity and Born charges with their ground state (5 atoms, 338 k-points, 3,267-point k-mesh for the density and further k-points of its own for the field's response): 74 s on 16 vCPUs (AMD EPYC).", "pydefect, finite-size charge corrections, 7 runs: 3 to 4 s each on 4 vCPUs, summing to 22 s.", "Its runs, timed or not, include those on the perfect crystal, and the semilocal search for the defect's structures."]}}